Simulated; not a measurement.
{"formula": "YZn10Al2", "space_group": "Fmmm", "property": "plasma frequency and Fermi velocity", "method": {"name": "r²SCAN", "program": "The DFT code and BoltzTraP2 26.3.1", "known_error": "In our tests on 28 metals, its plasma frequencies missed the measured ones by 13% in the median and were mostly too high, most of all in the magnets Fe and FeSn, at 1.7 and 2.6 times the measured."}, "notes": ["BoltzTraP2 interpolated the bands from 2390 irreducible k-points. The sums over the Fermi surface are at 300 K, without spin–orbit coupling. The plasma frequency is Drude's, unscreened. All electrons are taken to have one mean free path λ, which isn't calculated. Correlations that make electrons heavier are left out."], "values": {"plasma_frequency_eV": 5.09, "rms_fermi_velocity_1e5_m_per_s": 8.53, "resistivity_times_mean_free_path_1e-16_ohm_m2": 17.3, "lowest_plasma_frequency_eV": 4.65, "highest_plasma_frequency_eV": 5.85, "resistivity_times_mean_free_path_along_best_axis_1e-16_ohm_m2": 14.0, "resistivity_times_mean_free_path_along_worst_axis_1e-16_ohm_m2": 19.8}, "structure": {"cell": {"a": 5.297, "b": 12.32, "c": 12.338}, "sites": [["Y", "4a", 0, 0, 0], ["Zn", "8d", 0.25, 0, 0.25], ["Zn", "16m", 0, 0.1082, 0.389], ["Zn", "16m", 0, 0.1767, 0.178], ["Al", "8e", 0.25, 0.25, 0]], "relaxed_in": "r²SCAN", "starting_structure": "a calculated one from the Alexandria database"}, "ground_state": {"method": "r²SCAN", "program": "dft", "energy_above_hull_meV_per_atom": 24, "magnetic_order": "none"}, "notes_on_the_results": {"notes": ["The plasma frequency is 5.85 eV along a, 4.68 along b and 4.65 along c, with a root mean square of 5.09. On their own k-mesh, these sums have 0.21 states per eV and atom at the Fermi level.", "The resistivity times λ is 14.0 × 10⁻¹⁶ Ω m² along a, 19.4 along b and 19.8 along c, with a harmonic mean of 17.3.", "The remaining notes are on the crystal's structure and ground state.", "The crystal's relaxation began in space group C2/m with 13 atoms in the primitive cell, and ended within 0.03 Å of the higher symmetry of space group Fmmm."]}, "run_times": {"this_property": ["r²SCAN single point with band energies, 7 runs (13 atoms, 240 k-points): from 12 s (bands at 125 k-points) to 68 s (bands at 2,390 k-points) on 16 vCPUs (AMD EPYC), summing to 2.9 min.", "BoltzTraP2, band interpolation and Boltzmann transport, 4 runs (13 atoms): from 10 s (5 bands, 125 irreducible k-points) to 35 s (6 bands, 2,390 irreducible k-points) on 4 vCPUs (AMD EPYC), summing to 68 s.", "Together these used 51 vCPU-minutes."]}}